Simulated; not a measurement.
{"formula": "MnPO4", "space_group": "Pnma", "property": "effective masses", "method": {"name": "r²SCAN+U without spin–orbit coupling or phonons, as the bare bands' conductivity masses, averaged over each edge's carriers at 300 K", "program": "The DFT code and BoltzTraP2 26.3.1", "known_error": "We have no test on magnets, whose masses depend strongly on the functional and the U."}, "notes": ["A carrier's mass is the harmonic mean over directions.", "The distance to the next band is the least at one k-point, among the states within 0.1 eV of the edge.", "The moments are held in their order, which a real crystal may have lost at 300 K. Another order, even of nearly the same energy, can halve or double a heavy mass.", "Values are capped at 50 mₑ. A heavier mass is only rough, and the interpolation's noise can make it far too light.", "These masses can depend strongly on the U, and with the same U two codes differed by a quarter in one of our tests. Real carriers in such a crystal may hop as small polarons, which are left out.", "Coordinates of k are in the reciprocal axes of the conventional cell.", "The remaining notes are on the crystal's structure and ground state.", "In our tests on oxides, the gap in r²SCAN with a U missed measured ones by 0.5 eV on average, and was about as often too wide as too narrow.", "r²SCAN+U can choose the wrong magnetic order, or give one to a crystal that really has none."], "caution": "Some of these results are doubtful; see the notes after them.", "values": {"electron_mass_mₑ": 1.7, "electron_masses_by_direction_mₑ": {"along b": 0.75, "along a": 2.4, "along c": "over 50"}, "electron_density_of_states_mass_mₑ": 4.0, "effective_density_of_conduction_states_at_300_K_per_cm3": 2e+20, "conduction_bottom_at": "Γ", "distance_to_the_next_conduction_band_of_its_spin_eV": 0.03, "hole_mass_mₑ": 1.5, "hole_masses_by_direction_mₑ": {"along b": 0.6, "along a": 3.8, "along c": 16}, "hole_density_of_states_mass_mₑ": 3.1, "effective_density_of_valence_states_at_300_K_per_cm3": 1.4e+20, "valence_top_at": "zone-boundary point k = (0, 0, 0.5)", "distance_to_the_next_valence_band_of_its_spin_eV": 0.05}, "structure": {"cell": {"a": 9.681, "b": 5.941, "c": 4.812}, "sites": [["Mn", "4c", 0.2134, 0.25, 0.0838], ["P", "4c", 0.4023, 0.25, 0.6012], ["O", "4c", 0.0583, 0.25, 0.8505], ["O", "4c", 0.3773, 0.25, 0.2872], ["O", "8d", 0.1673, 0.5476, 0.2477]], "relaxed_in": "r²SCAN+U (U = 1.7 eV on Mn)", "starting_structure": "a calculated one from the Open Quantum Materials Database"}, "ground_state": {"method": "r²SCAN+U", "program": "dft", "energy_above_hull_meV_per_atom": 16, "magnetic_order": "antiferromagnetic"}, "notes_on_the_results": {"notes": ["Electrons, whose edge lies at Γ: 0.75 mₑ along b, 2.42 along a and 150 along c, with a harmonic mean of 1.71. Their density-of-states mass, with all bands and valleys, is 4.02 mₑ. At the edge's own wavevector, the next band of its spin lies 0.36 eV higher. Among the states within 0.1 eV of the edge, that vertical distance falls to about 0.03 eV.", "The gap of these bands, 1.49 eV, is well under HSE06's, 2.97, but HSE06 can overstate the gaps of such compounds, so either may be the nearer.", "The remaining notes are on the crystal's structure and ground state.", "The crystal lies 16 meV per atom above another structure of this formula, one built by analogy with a form of MnAsO₄, in space group P2_1/c."]}, "run_times": {"this_property": ["r²SCAN+U single point with band energies, 5 runs (24 atoms, 144 k-points, spin-polarised): from 34 s (bands at 42 k-points) to 2.1 min (bands at 320 k-points) on 16 vCPUs (AMD EPYC), summing to 6.5 min.", "BoltzTraP2, band interpolation and Boltzmann transport (24 atoms, 8 bands, 383 irreducible k-points): 6 s on 4 vCPUs (AMD EPYC).", "Together these used 1.7 vCPU-hours."]}}